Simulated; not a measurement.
{"material": "amorphous SiO₂/largely crystalline HfO₂ with an oxide layer of 75% Ge and 25% Gd", "family": "dipole layers between amorphous silica and largely crystalline hafnia", "design": {"dopant": "Gd", "codopant": "Ge", "share": 75}, "added_cations_1e14_per_cm2": {"Gd": 1.81, "Ge": 5.44}, "method": "Learned potentials made this structure. NEP89 quenched the two films, and PET-MAD relaxed them, and then, with every mass set to 25 u, melted the middle of the stack at 5000 K, held it at 3200 K for 4.5 ps, cooled it to 1400 K in 9 ps and then to 100 K, and relaxed it. r²SCAN in VASP at 420 eV (PAW, Γ point, dipole correction) then relaxed it for up to 12 steps, towards 0.12 eV/Å. Atoms tagged 0 stayed where the potentials put them, and those tagged 2 moved as one body. A threshold shift is the vacuum step of a blank, which is the same stack with a layer of HfO₂, less this stack's. The learned potential is poor for open 4f shells, so it melted Y in place of Gd, and only the DFT relaxation tells the two apart. There Gd is trivalent, with its 4f electrons held in the core, so their levels are left out of the gap. Our DFT code has no PAW file of Eu, Gd or Yb with 4f in the core, so VASP calculated these cells. The undoped ones are our DFT code's.", "check_against_measurements": "This method missed its check: for six elements, differences between mean shifts were 0.32 V off, where 0.25 was allowed and predicting no change gives 0.44. That supports a large change's direction, and not its size. The other quantities are unchecked. Measured with Gd alone, in other stacks: about −0.35 V from a cap of unknown dose, though +0.11 V without the gate's silicon overlayer (Caraveo-Frescas et al., Applied Physics Letters, 2012). No measured shift was compared for Ge.", "limits": "There is no silicon channel, gate metal or fixed charge, and the layer was put at the interface by hand. The potentials have no explicit long-range electrostatics. PET-MAD's energies favour large dipoles more than r²SCAN's do, so it probably exaggerates differences between layers. The slab's free faces can set its gap. The melt's height is fixed by an assumed volume for each oxide, which the added thickness mostly repeats.", "note": "This is one small glass. Its step scatters from glass to glass by 0.6 to 1.2 V, depending on the layer, so only the mean of many is a prediction. A state's shares are of its weight inside VASP's PAW spheres, and another division would give other shares.", "zero_of_the_shifts": "The blank only adds HfO₂ to HfO₂, which should shift nothing, yet its vacuum step lies 0.26 ± 0.05 V from that of the stack with no layer, for an unknown cause. So the zero of these shifts is unsure by about that much, and those from the blank were mostly more negative than the measured ones. This layer's mean shift is negative from the blank and positive from the stack with no layer, so the calculation doesn't show which way it moves a threshold.", "threshold_shift_of_all_cells_V": {"mean": -0.176, "standard_error": 0.08, "cells": 125, "mean_from_the_stack_with_no_layer": 0.092}, "r2SCAN": {"vacuum_step_hafnia_less_silica_eV": -0.455, "slab_gap_eV": 3.066, "highest_filled_state_shares": {"O": 0.94, "Si": 0.0, "Hf": 0.06, "Ge": 0.0, "Gd": 0.0}, "lowest_empty_state_shares": {"O": 0.48, "Si": 0.02, "Hf": 0.08, "Ge": 0.41, "Gd": 0.0}, "threshold_shift_V": -1.386, "largest_force_left_eV_per_angstrom": 0.105, "dopants": {"Gd": {"effective_coordination_number": 5.74, "oxygen_bond_angstrom": 2.299, "share_of_its_oxygens_on_Si": 0.25, "share_of_its_oxygens_on_Hf": 0.83}, "Ge": {"effective_coordination_number": 4.06, "oxygen_bond_angstrom": 1.77, "share_of_its_oxygens_on_Si": 0.55, "share_of_its_oxygens_on_Hf": 0.41}}, "Si_O_Si_bridges": 38, "oxygens_on_one_Si": 20, "O_O_bonds": 0}, "structure_from_the_learned_potentials": {"cell_angstrom": [10.5, 10.5, 29.0], "elements": "O Si O Si O O Si Si O Si O Si O O O O Si O O O O Si Si O O O Si O O O O O Si O O O O Si O O O O Si O O Si Si Si O O O Si O O Si O O O O O O Si Si O O O O O Si Si Si Si O Hf O O Hf O O O Hf Hf O O O Hf O Hf O Hf O O Hf O O O O Hf O O O O O Hf Hf O O Hf Hf O O Hf Hf O Hf O O Hf O O O O O O O O Hf O Hf O Hf O O O O O O Hf O O O Hf Hf Hf O O O O O O Ge Ge Ge Ge Gd O O O O O Gd O O Ge O O Ge", "tags": "00111000011111000101011110011001010101110110101111110011011000000000001111222222211212111121222212111111212122222222212111122221112212121111211111111111111111111111111", "positions_angstrom": [[10.264, 2.8, 5.319], [2.263, 7.018, 6.863], [1.668, 7.309, 13.135], [6.211, 10.059, 16.507], [3.492, 7.03, 10.941], [3.798, 2.827, 8.108], [10.419, 5.594, 7.359], [8.931, 3.667, 5.828], [3.517, 6.931, 5.86], [5.974, 7.246, 13.58], [5.328, 1.692, 9.792], [3.826, 2.238, 9.614], [8.091, 4.547, 11.655], [2.65, 1.146, 9.723], [2.628, 7.058, 8.444], [5.298, 7.05, 7.684], [6.586, 6.3, 8.276], [5.893, 10.156, 18.158], [7.691, 7.498, 8.341], [8.719, 6.887, 10.543], [1.378, 5.684, 6.68], [0.452, 1.869, 13.512], [4.998, 10.038, 12.62], [9.139, 2.126, 9.63], [0.292, 0.353, 10.697], [4.754, 1.205, 6.167], [3.985, 2.627, 6.504], [5.243, 9.936, 10.99], [2.264, 4.827, 12.481], [5.816, 10.239, 8.137], [1.142, 0.468, 5.949], [5.933, 8.855, 13.325], [9.658, 3.0, 8.389], [9.417, 7.073, 15.858], [2.437, 2.69, 5.955], [1.874, 2.077, 12.654], [10.167, 6.987, 8.135], [7.484, 5.935, 11.064], [0.858, 7.209, 10.633], [7.566, 9.171, 16.191], [7.506, 3.908, 5.041], [2.427, 9.158, 10.264], [5.983, 0.218, 9.746], [3.308, 9.922, 7.259], [9.911, 2.878, 12.724], [5.055, 7.336, 6.097], [1.589, 10.451, 9.79], [9.065, 7.671, 9.136], [6.5, 5.695, 9.789], [10.334, 0.43, 13.766], [9.312, 9.238, 9.281], [0.282, 7.075, 12.197], [1.452, 8.335, 6.355], [1.031, 9.946, 8.356], [2.302, 7.567, 9.946], [10.358, 5.533, 12.335], [5.306, 8.948, 5.873], [9.773, 8.103, 12.871], [6.617, 6.597, 12.259], [5.923, 6.235, 5.231], [10.247, 4.506, 8.541], [1.723, 9.815, 6.934], [6.281, 4.722, 5.803], [6.855, 5.044, 7.292], [4.933, 3.802, 5.875], [8.547, 2.899, 7.21], [9.44, 5.187, 6.138], [0.447, 2.175, 7.804], [0.943, 2.064, 6.234], [4.836, 10.209, 6.832], [2.866, 3.305, 12.342], [9.321, 4.384, 12.721], [0.11, 0.997, 17.532], [0.96, 9.477, 18.258], [0.719, 6.424, 23.895], [0.714, 8.866, 23.957], [9.469, 2.478, 23.534], [2.465, 6.473, 21.936], [4.215, 6.423, 23.894], [2.466, 1.226, 21.952], [2.465, 7.719, 23.526], [7.522, 7.134, 16.738], [7.334, 2.202, 19.016], [9.465, 9.198, 22.144], [2.218, 5.775, 15.392], [5.968, 2.478, 23.534], [4.126, 3.038, 16.562], [5.851, 6.388, 19.619], [6.483, 3.581, 14.732], [3.942, 3.874, 18.353], [5.963, 6.477, 21.936], [10.323, 6.314, 18.279], [0.718, 5.06, 22.418], [2.466, 3.944, 22.137], [7.717, 8.866, 23.959], [0.716, 3.622, 23.953], [7.647, 10.452, 20.39], [9.466, 7.722, 23.527], [4.258, 7.756, 19.775], [0.671, 8.782, 16.332], [5.587, 7.262, 17.687], [0.496, 4.033, 17.055], [0.846, 5.281, 20.32], [9.598, 7.391, 19.804], [4.216, 10.312, 22.435], [0.869, 0.281, 20.146], [9.469, 6.474, 21.94], [0.798, 6.728, 16.584], [7.717, 10.314, 22.437], [5.968, 3.948, 22.139], [7.718, 1.18, 23.912], [2.467, 2.476, 23.535], [0.716, 10.312, 22.435], [9.47, 3.944, 22.135], [7.72, 5.06, 22.416], [0.72, 1.179, 23.911], [4.214, 8.864, 23.955], [7.838, 4.057, 18.721], [4.218, 1.178, 23.91], [3.488, 9.427, 12.858], [9.55, 9.189, 18.886], [5.819, 4.682, 18.452], [4.118, 5.242, 20.24], [5.967, 9.202, 22.147], [7.72, 3.623, 23.949], [5.967, 1.23, 21.952], [5.966, 7.72, 23.526], [2.349, 5.29, 18.25], [5.983, 0.894, 19.811], [2.356, 7.808, 17.846], [4.216, 5.06, 22.418], [2.465, 9.198, 22.144], [7.771, 7.132, 18.835], [9.467, 1.225, 21.954], [7.587, 5.146, 20.329], [7.714, 6.425, 23.89], [8.772, 2.544, 16.186], [2.692, 1.177, 19.843], [2.031, 2.949, 19.107], [7.89, 5.004, 16.86], [4.216, 3.621, 23.951], [5.094, 2.268, 14.994], [4.19, 8.784, 17.946], [2.501, 6.668, 19.805], [5.029, 0.971, 13.335], [0.888, 2.471, 14.978], [3.844, 3.624, 13.73], [4.281, 6.704, 13.554], [6.588, 6.785, 14.955], [9.72, 3.37, 19.197], [8.002, 3.945, 15.451], [9.192, 0.362, 9.945], [0.791, 4.247, 18.837], [3.199, 7.783, 12.492], [9.607, 9.137, 14.746], [6.31, 1.03, 15.913], [4.822, 9.312, 16.102], [3.569, 3.218, 10.896], [4.25, 10.443, 20.383], [4.475, 2.306, 19.461], [9.342, 1.056, 19.582], [8.925, 4.749, 14.248], [1.026, 8.081, 19.976], [0.024, 2.419, 16.499], [7.499, 0.244, 10.311], [2.792, 10.406, 18.246], [3.029, 5.289, 13.999]]}, "structure_after_r2SCAN": {"cell_angstrom": [10.5, 10.5, 29.0], "elements": "O Si O Si O O Si Si O Si O Si O O O O Si O O O O Si Si O O O Si O O O O O Si O O O O Si O O O O Si O O Si Si Si O O O Si O O Si O O O O O O Si Si O O O O O Si Si Si Si O Hf O O Hf O O O Hf Hf O O O Hf O Hf O Hf O O Hf O O O O Hf O O O O O Hf Hf O O Hf Hf O O Hf Hf O Hf O O Hf O O O O O O O O Hf O Hf O Hf O O O O O O Hf O O O Hf Hf Hf O O O O O O Ge Ge Ge Ge Gd O O O O O Gd O O Ge O O Ge", "tags": "00111000011111000101011110011001010101110110101111110011011000000000001111222222211212111121222212111111212122222222212111122221112212121111211111111111111111111111111", "positions_angstrom": [[10.264, 2.8, 5.319], [2.263, 7.018, 6.863], [1.716, 7.242, 13.15], [6.626, 9.836, 16.289], [3.551, 6.99, 10.934], [3.798, 2.827, 8.108], [10.419, 5.594, 7.359], [8.931, 3.667, 5.828], [3.517, 6.931, 5.86], [6.208, 7.082, 13.516], [5.337, 1.62, 9.819], [3.866, 2.219, 9.59], [8.302, 4.377, 11.481], [2.655, 1.171, 9.698], [2.628, 7.058, 8.444], [5.298, 7.05, 7.684], [6.586, 6.3, 8.276], [6.359, 9.93, 17.934], [7.691, 7.498, 8.341], [8.787, 6.795, 10.49], [1.378, 5.684, 6.68], [0.727, 1.722, 13.29], [5.16, 9.834, 12.551], [9.163, 2.105, 9.62], [0.334, 0.332, 10.698], [4.754, 1.205, 6.167], [3.985, 2.627, 6.504], [5.31, 9.769, 10.911], [2.463, 4.696, 12.61], [5.816, 10.239, 8.137], [1.142, 0.468, 5.949], [6.152, 8.665, 13.17], [9.658, 3.0, 8.389], [9.827, 6.869, 15.702], [2.437, 2.69, 5.955], [2.159, 1.929, 12.463], [10.167, 6.987, 8.135], [7.613, 5.77, 10.988], [0.939, 7.26, 10.601], [7.994, 8.966, 15.993], [7.506, 3.908, 5.041], [2.53, 9.186, 10.221], [6.017, 0.161, 9.739], [3.308, 9.922, 7.259], [10.183, 2.711, 12.474], [5.055, 7.336, 6.097], [1.63, 10.447, 9.782], [9.074, 7.658, 9.134], [6.559, 5.622, 9.755], [10.639, 0.283, 13.581], [9.327, 9.217, 9.312], [0.386, 6.958, 12.129], [1.452, 8.335, 6.355], [1.031, 9.946, 8.356], [2.389, 7.592, 9.949], [10.594, 5.376, 12.057], [5.306, 8.948, 5.873], [9.798, 7.899, 12.798], [6.776, 6.333, 12.229], [5.923, 6.235, 5.231], [10.247, 4.506, 8.541], [1.723, 9.815, 6.934], [6.281, 4.722, 5.803], [6.855, 5.044, 7.292], [4.933, 3.802, 5.875], [8.547, 2.899, 7.21], [9.44, 5.187, 6.138], [0.447, 2.175, 7.804], [0.943, 2.064, 6.234], [4.836, 10.209, 6.832], [3.088, 3.22, 12.268], [9.585, 4.214, 12.489], [0.559, 0.773, 17.259], [1.485, 9.211, 18.082], [1.256, 6.163, 23.64], [1.251, 8.604, 23.701], [10.006, 2.216, 23.279], [3.002, 6.212, 21.681], [4.752, 6.162, 23.638], [3.003, 0.964, 21.697], [3.002, 7.458, 23.27], [7.94, 6.937, 16.573], [7.826, 1.968, 18.822], [10.002, 8.937, 21.888], [2.694, 5.618, 15.383], [6.505, 2.216, 23.279], [4.566, 2.84, 16.368], [6.357, 6.128, 19.411], [6.876, 3.377, 14.542], [4.457, 3.638, 18.186], [6.5, 6.216, 21.68], [10.797, 6.118, 18.116], [1.255, 4.799, 22.163], [3.003, 3.682, 21.882], [8.254, 8.605, 23.703], [1.253, 3.361, 23.698], [8.148, 10.17, 20.147], [10.003, 7.46, 23.272], [4.747, 7.481, 19.583], [1.138, 8.551, 16.166], [6.048, 7.004, 17.518], [0.96, 3.841, 16.846], [1.398, 4.987, 20.1], [10.06, 7.207, 19.613], [4.753, 10.051, 22.179], [1.416, 0.006, 19.906], [10.006, 6.212, 21.684], [1.183, 6.532, 16.409], [8.254, 10.052, 22.182], [6.505, 3.687, 21.884], [8.254, 0.919, 23.656], [3.004, 2.214, 23.279], [1.253, 10.051, 22.18], [10.007, 3.682, 21.88], [8.256, 4.799, 22.161], [1.256, 0.917, 23.656], [4.751, 8.603, 23.7], [8.348, 3.801, 18.479], [4.754, 0.917, 23.655], [3.666, 9.237, 12.901], [10.059, 8.967, 18.655], [6.334, 4.418, 18.262], [4.634, 4.974, 20.013], [6.504, 8.941, 21.892], [8.257, 3.361, 23.694], [6.504, 0.968, 21.697], [6.502, 7.459, 23.27], [2.88, 5.015, 18.064], [6.506, 0.645, 19.585], [2.84, 7.569, 17.683], [4.753, 4.798, 22.162], [3.002, 8.937, 21.888], [8.236, 6.949, 18.645], [10.004, 0.963, 21.698], [8.129, 4.901, 20.076], [8.251, 6.164, 23.634], [9.153, 2.41, 16.077], [3.226, 0.916, 19.606], [2.538, 2.655, 18.863], [8.304, 4.844, 16.662], [4.752, 3.36, 23.695], [5.494, 2.067, 14.813], [4.669, 8.538, 17.8], [2.992, 6.405, 19.584], [5.264, 0.779, 13.22], [1.176, 2.37, 14.727], [4.214, 3.417, 13.571], [4.507, 6.538, 13.507], [6.879, 6.621, 14.86], [10.225, 3.129, 18.96], [8.384, 3.778, 15.263], [9.228, 0.349, 9.957], [1.321, 3.973, 18.62], [3.301, 7.6, 12.556], [9.984, 8.99, 14.665], [6.709, 0.803, 15.676], [5.258, 9.043, 15.922], [3.69, 3.294, 10.787], [4.778, 10.167, 20.126], [4.981, 2.032, 19.226], [9.857, 0.808, 19.345], [9.286, 4.576, 14.04], [1.501, 7.812, 19.789], [0.428, 2.238, 16.301], [7.53, 0.239, 10.303], [3.289, 10.162, 18.008], [3.46, 5.035, 14.023]]}, "run_times": ["melt and quench of 2 cells with the learned potential PET-MAD, 64 runs (167 atoms): 2,115 to 6,260 s each on 4 vCPUs (AMD EPYC, Intel Xeon).", "r²SCAN relaxation in VASP, 127 runs (167 atoms): 898 to 16,058 s each on 16 vCPUs (AMD EPYC, Intel Xeon).", "HSE06 single point in VASP, 4 runs (167 atoms): 1,691 to 2,529 s each on 16 vCPUs (AMD EPYC).", "r²SCAN relaxation in VASP, with no result as it passed its time limit: 24,004 s on 16 vCPUs (AMD EPYC)."]}